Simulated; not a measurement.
{"formula": "Sc3CuS", "space_group": "Cmcm", "property": "relaxed structure and formation energy", "method": {"name": "r²SCAN", "program": "dft", "known_error": "On compounds other than oxides and halides in our tests, it missed measured formation enthalpies by 0.06 eV per atom and volumes by 1.6% on average. Its competing phases and elements may have used any of our builds. Put on one zero, their energies agreed within 0.13 meV per atom in nine of ten, but about one magnetic run in fifty ended in another state."}, "notes": ["A learned potential took the relaxation's first steps, and DFT finished it. No distortion of lower symmetry was looked for, except any that an order of spins or orbitals brings, so the crystal may be unstable against one.", "The hull is built from a list of measured and predicted phases of these elements, in the same method. Most of those were relaxed by a learned potential and then loosely by DFT, which in a few left the potential's cell as it was.", "In our tests the cohesive energies of 22 transition metals missed by 0.4 eV per atom on average, and a compound carries its elements' errors in proportion.", "The states at the Fermi level are averaged over about 0.1 eV.", "A label such as Sc1 counts that element's sites, in the structure's order.", "The formation energy is relative to hcp Sc (ferromagnetic in r²SCAN, unlike the real metal; the moments lower that metal by about 40 meV per Sc atom), fcc Cu and orthorhombic S₈.", "Our list of phases has no other structure of this formula, so none was compared."], "caution": "Some of these results are doubtful; see the notes after them.", "values": {"formation_energy_eV_per_atom": -0.94, "energy_above_hull_meV_per_atom": 33, "cohesive_energy_eV_per_atom": 4.73, "band_gap_eV": 0.0, "states_at_fermi_level_per_eV_per_atom": 0.57, "unenhanced_sommerfeld_coefficient_mJ_per_K2_per_mol_of_atoms": 1.34, "density_g_per_cm3": 3.94, "volume_Å3_per_atom": 19.45, "magnetic_order": "antiferromagnetic", "kind_of_order_is_decided_in_this_method": false, "net_moment_μB_per_formula_unit": 0.0, "dimensions_of_bonding": 3, "is_polar": false, "nearest_neighbours_Å": {"Sc–S": 2.52, "Sc–Cu": 2.67}, "neighbours": {"Sc1": "2 S at 2.52 Å, 2 Cu at 2.67 Å and 12 Sc (6 at 3.56, 4 at 3.60 and 2 at 3.64 Å)", "Sc2": "2 S at 2.55 Å, 3 Cu (2 at 2.73 and 1 at 3.26 Å) and 11 Sc at 3.31 to 3.65 Å", "Cu": "8 Sc (2 at 2.67, 4 at 2.73 and 2 at 3.26 Å)", "S": "6 Sc (2 at 2.52 and 4 at 2.55 Å) [SSc₆ octahedron]"}, "shortest_distances_of_other_pairs_Å": {"Cu–Cu": 3.56}, "lowest_mixture_of_other_formulas": [{"formula": "Sc2Cu", "space_group": "Pnma", "share_of_atoms": 0.6, "formation_energy_eV_per_atom": -0.205, "structure_is_by_analogy": true}, {"formula": "ScS", "space_group": "P6_3/mmc", "share_of_atoms": 0.4, "formation_energy_eV_per_atom": -2.123, "structure_is_by_analogy": true}], "energy_above_that_mixture_meV_per_atom": 33}, "structure": {"cell": {"a": 3.556, "b": 11.637, "c": 9.402}, "sites": [["Sc", "4c", 0, 0.0771, 0.25], ["Sc", "8f", 0, 0.3546, 0.0723], ["Cu", "4c", 0, 0.7486, 0.25], ["S", "4a", 0, 0, 0]], "relaxed_in": "r²SCAN", "before_relaxation": {"source": "a calculated one from the Open Quantum Materials Database", "space_group": "Cmcm", "cell": {"a": 3.575, "b": 11.556, "c": 9.435}, "sites": [["Sc", "4c", 0, 0.0742, 0.25], ["Sc", "8f", 0, 0.3545, 0.071], ["Cu", "4c", 0, 0.7482, 0.25], ["S", "4a", 0, 0, 0]]}}, "notes_on_the_results": {"notes": ["The relaxed crystal is itself among the listed phases, one from OQMD.", "The magnetic order is undecided, since the lowest states are too close to rank with confidence. Only some starts reach its moments, and DFT often gives such a metal moments that the real one lacks, so this one's may not be real."]}, "run_times": {"relaxation_and_ground_state": ["The learned potential PET-MAD, first guess at the structure, which DFT may not use (10 atoms): 11 s on 4 vCPUs (AMD EPYC).", "r²SCAN single point, 8 runs (10 atoms): from 11 s (160 k-points, light settings) to 40 s (160 k-points, spin-polarised, light settings) on 4 vCPUs (AMD EPYC), summing to 3.6 min.", "r²SCAN single point, 5 runs (spin-polarised): from 15 s (10 atoms, 160 k-points, light settings) to 36 s (10 atoms, 450 k-points) on 16 vCPUs (AMD EPYC), summing to 2.1 min.", "r²SCAN relaxation, 3 runs (10 atoms): from 10 s (192 k-points, 4 steps) to 59 s (450 k-points, spin-polarised, 5 steps) on 16 vCPUs (AMD EPYC), summing to 1.7 min.", "r²SCAN single point with band energies (10 atoms, 450 k-points, bands at 217 k-points, spin-polarised): 74 s on 16 vCPUs (AMD EPYC).", "Together these used 95 vCPU-minutes."]}}